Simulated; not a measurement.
{"formula": "CsK(OH)I", "space_group": "P2_1/m", "property": "band gap", "method": {"name": "HSE06, without phonons or spin–orbit coupling, but for the values that name the coupling", "program": "dft", "known_error": "In our tests on crystals other than halides to which it gave 4 to 6 eV, HSE06 missed 14 measured band gaps by 0.4 eV on average, nearly always too narrow, and 28 edges of absorption by as much, either way."}, "notes": ["The change that spin–orbit coupling makes to the gap is from HSE06 made self-consistent with it."], "structure": {"cell": {"a": 7.391, "b": 4.462, "c": 9.351, "beta": 108.88}, "sites": [["Cs", "2e", 0.2006, 0.25, 0.3758], ["K", "2e", 0.1911, 0.25, 0.9739], ["O", "2e", 0.8277, 0.25, 0.8496], ["H", "2e", 0.6899, 0.25, 0.821], ["I", "2e", 0.6578, 0.25, 0.2652]], "relaxed_in": "r²SCAN+rVV10", "starting_structure": "a calculated one from the Open Quantum Materials Database"}, "values": {"band_gap_eV": 4.61, "gap_type": "direct", "valence_top_at": "Γ", "conduction_bottom_at": "Γ", "least_direct_gap_eV": 4.61, "band_gap_with_spin_orbit_eV": 4.46, "least_direct_gap_with_spin_orbit_eV": 4.46}, "ground_state": {"method": "r²SCAN+rVV10", "program": "dft", "energy_above_hull_meV_per_atom": 40, "band_gap_eV": 3.96, "band_gap_with_spin_orbit_eV": 3.86, "magnetic_order": "none"}, "run_times": {"this_property": ["HSE06 single point with band energies (10 atoms, 30 k-points, bands at 7 k-points): 13 s on 16 vCPUs (Intel Xeon).", "HSE06 single point (10 atoms, 12 k-points): 9 s on 16 vCPUs (Intel Xeon).", "HSE06+SOC single point (10 atoms, 12 k-points): 37 s on 16 vCPUs (Intel Xeon).", "Together these used 16 vCPU-minutes."]}}